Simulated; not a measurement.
{"series": "XPS lines: the O vacancy in a stack of SiO₂ on GaN(1-100), by its depth at interface 2, GaN(1-100) under SiO₂", "what_changes": "its depth. The atom with the hole differs too, as each member says", "about": "These values are gathered from the members' own records, and the series may have further members that aren't given here. A pair of members is compared in the methods that have both. The methods disagree on it if two put it in opposite orders, each by more than any stated margin, and it's otherwise too close to tell if one is within that margin. Signs are counted likewise. A percentage is null where the mean size is within the margin. Agreement between methods doesn't show that they're right.", "quantities": [{"quantity": "the change that the defect makes in an atom's O 1s binding energy, in eV, with the defect in charge +2", "methods_and_checks": ["XPS binding energies by ΔSCF in VASP 6.6.1, with plane waves to 420 eV and PAW potentials, in the screened hybrid HSE06, the meta-GGA r²SCAN and the GGA PBEsol, each self-consistent. A binding energy is the total energy with one core electron taken from one atom, less the ground state's, with the atoms held. The valence electrons relax about the hole. The hole is spherical and has no spin, and the other core electrons are frozen, so there are no multiplets, spin–orbit splittings, satellites or widths. The structures were relaxed beforehand in our DFT code's HSE06. The runs have the one k-point (¼, ¼, ¼). The electron leaves the cell, and the hole's periodic images are removed by this study's own solution of Komsa and Pasquarello's model, with the layers' calculated optical permittivities. That leaves a lone hole at its nearest interface, with the thick layer on each side going on for ever, and with any layer of under 8.5 Å between them as it is. No layer has free carriers. The defect has the lowest form that a search found near its site, from starts that were built by rule or proposed by learned potentials. It's named as it was built, and its bonds show what it became. Only a few of the added and near atoms have a hole. Most near ones were picked for a bond to an added atom or for the largest change of their potential in our DFT code, so they aren't typical. Each charge has the spin that a search for lower electronic states found in our DFT code, and keeps it with the hole. Of the charges that stayed at the defect, those given are up to three that HSE06 has lowest as the Fermi level crosses the gap of GaN, with the one at its top, and the neutral one of a bare O vacancy. None under −4 was tried, and those over +4 only for some impurities and added protons. The defect's own images are removed by that model too, with static permittivities, and its cell is lined up with the clean stack at the far atoms. Each binding energy is calculated as a difference from the same line in a gas, and put on an absolute scale by the measured O 1s at 539.9 eV in H₂O (as given in Huang, J. Chem. Theory Comput., 20, 7990, 2024). A shift uses no measured value. The valence edge of GaN is its bulk's, at the layer's middle in the clean stack, in each functional's own bands, and a crystal's includes spin–orbit coupling. Its distance from this cell's last filled level is our DFT code's, with r²SCAN's for PBEsol. A measurement from the Fermi level is higher by that level's height over the edge. Against measurements, this study's HSE06 values (r²SCAN's at metals) were off on average by 0.32 eV (28.4%) in 55 shifts of atoms at interfaces or defects (with the right sign in 50 of the 51 of 0.3 eV or more), 0.33 eV (12.1%) in 16 shifts between layers (with the right sign in 16 of the 16 of 0.3 eV or more) and 0.42 eV (42% of a typical shift of 1 eV) in 38 lines counted from another element's or from a metal's Fermi level. Our marks are 25% with nine right signs in ten for each of the first two groups, and 0.5 eV for the third. By those, the first misses. Without GeO₂'s values, whose miss led us to change Ge's PAW file, the first group was 0.29 eV (26.6%) off, and the first misses. 49 more measured values have no calculated one. A measured peak's assignment to a bonding is itself often inferred, and some were measured on another shell, as Ga's and Ge's 3d. Of the shifts in the first two groups, O's 12 were 0.50 eV (32.1%) off. As a test of the frozen core, HSE06's shifts between gas molecules were set against all-electron ΔSCF in PySCF: O 1s was, on average over 15 shifts, 0.02 eV (1%) off. Each value is one atom's, in one small model, and atoms of one bonding differ by a few tenths of an eV in a glass. The core is frozen but for the hole."], "members": [{"member": "a vacancy of O (built at O264), 5.5 Å into the amorphous SiO₂ from interface 2: O262, 4.3 Å from the defect's centre, with bonds to three Si", "HSE06": 3.19, "r²SCAN": 3.12, "PBEsol": 2.98}, {"member": "a vacancy of O (built at O209), 4.3 Å into the amorphous SiO₂ from interface 2: O259, 4.5 Å from the defect's centre, with bonds to three Si", "HSE06": 3.17, "r²SCAN": 3.11, "PBEsol": 2.98}, {"member": "a vacancy of O (built at O230), 1.4 Å into the amorphous SiO₂ from interface 2: O210, 4.0 Å from the defect's centre, with bonds to two Si and one Ga", "note": "Going by the potential at this atom in our DFT code's HSE06, a cell of twice the area would add -0.22 eV to its line.", "HSE06": 2.89, "r²SCAN": 2.8, "PBEsol": 2.67}], "agreement": {"margin": 0.1, "all methods": {"on_each_member's_sign": {"agree": 3, "disagree": 0}, "on_each_pair's_order": {"agree": 2, "disagree": 0, "too_close_to_tell": 1}}, "r²SCAN against HSE06": {"on_each_member's_sign": {"agree": 3, "disagree": 0}, "on_each_pair's_order": {"agree": 2, "disagree": 0, "too_close_to_tell": 1}, "mean_difference": -0.0733, "mean_absolute_difference_as_percent_of_the_mean_size": 2.4, "mean_absolute_difference_in_changes_between_members_as_percent_of_their_mean_size": 10.0}, "PBEsol against HSE06": {"on_each_member's_sign": {"agree": 3, "disagree": 0}, "on_each_pair's_order": {"agree": 2, "disagree": 0, "too_close_to_tell": 1}, "mean_difference": -0.207, "mean_absolute_difference_as_percent_of_the_mean_size": 6.7, "mean_absolute_difference_in_changes_between_members_as_percent_of_their_mean_size": 10.0}}}, {"quantity": "the change that the defect makes in an atom's O 1s binding energy, in eV, with the defect in charge 0", "methods_and_checks": ["XPS binding energies by ΔSCF in VASP 6.6.1, with plane waves to 420 eV and PAW potentials, in the screened hybrid HSE06, the meta-GGA r²SCAN and the GGA PBEsol, each self-consistent. A binding energy is the total energy with one core electron taken from one atom, less the ground state's, with the atoms held. The valence electrons relax about the hole. The hole is spherical and has no spin, and the other core electrons are frozen, so there are no multiplets, spin–orbit splittings, satellites or widths. The structures were relaxed beforehand in our DFT code's HSE06. The runs have the one k-point (¼, ¼, ¼). The electron leaves the cell, and the hole's periodic images are removed by this study's own solution of Komsa and Pasquarello's model, with the layers' calculated optical permittivities. That leaves a lone hole at its nearest interface, with the thick layer on each side going on for ever, and with any layer of under 8.5 Å between them as it is. No layer has free carriers. The defect has the lowest form that a search found near its site, from starts that were built by rule or proposed by learned potentials. It's named as it was built, and its bonds show what it became. Only a few of the added and near atoms have a hole. Most near ones were picked for a bond to an added atom or for the largest change of their potential in our DFT code, so they aren't typical. Each charge has the spin that a search for lower electronic states found in our DFT code, and keeps it with the hole. Of the charges that stayed at the defect, those given are up to three that HSE06 has lowest as the Fermi level crosses the gap of GaN, with the one at its top, and the neutral one of a bare O vacancy. None under −4 was tried, and those over +4 only for some impurities and added protons. The defect's own images are removed by that model too, with static permittivities, and its cell is lined up with the clean stack at the far atoms. Each binding energy is calculated as a difference from the same line in a gas, and put on an absolute scale by the measured O 1s at 539.9 eV in H₂O (as given in Huang, J. Chem. Theory Comput., 20, 7990, 2024). A shift uses no measured value. The valence edge of GaN is its bulk's, at the layer's middle in the clean stack, in each functional's own bands, and a crystal's includes spin–orbit coupling. Its distance from this cell's last filled level is our DFT code's, with r²SCAN's for PBEsol. A measurement from the Fermi level is higher by that level's height over the edge. Against measurements, this study's HSE06 values (r²SCAN's at metals) were off on average by 0.32 eV (28.4%) in 55 shifts of atoms at interfaces or defects (with the right sign in 50 of the 51 of 0.3 eV or more), 0.33 eV (12.1%) in 16 shifts between layers (with the right sign in 16 of the 16 of 0.3 eV or more) and 0.42 eV (42% of a typical shift of 1 eV) in 38 lines counted from another element's or from a metal's Fermi level. Our marks are 25% with nine right signs in ten for each of the first two groups, and 0.5 eV for the third. By those, the first misses. Without GeO₂'s values, whose miss led us to change Ge's PAW file, the first group was 0.29 eV (26.6%) off, and the first misses. 49 more measured values have no calculated one. A measured peak's assignment to a bonding is itself often inferred, and some were measured on another shell, as Ga's and Ge's 3d. Of the shifts in the first two groups, O's 12 were 0.50 eV (32.1%) off. As a test of the frozen core, HSE06's shifts between gas molecules were set against all-electron ΔSCF in PySCF: O 1s was, on average over 15 shifts, 0.02 eV (1%) off. Each value is one atom's, in one small model, and atoms of one bonding differ by a few tenths of an eV in a glass. The core is frozen but for the hole."], "members": [{"member": "a vacancy of O (built at O264), 5.5 Å into the amorphous SiO₂ from interface 2: O262, 4.8 Å from the defect's centre, with bonds to two Si", "HSE06": -0.03, "r²SCAN": -0.03, "PBEsol": -0.03}, {"member": "a vacancy of O (built at O209), 4.3 Å into the amorphous SiO₂ from interface 2: O259, 4.7 Å from the defect's centre, with bonds to two Si", "HSE06": -0.03, "r²SCAN": -0.04, "PBEsol": -0.03}, {"member": "a vacancy of O (built at O230), 1.4 Å into the amorphous SiO₂ from interface 2: O210, 4.6 Å from the defect's centre, with bonds to one Ga and one Si", "HSE06": -0.08, "r²SCAN": -0.07, "PBEsol": -0.07}], "agreement": {"margin": 0.1, "all methods": {"on_each_member's_sign": {"agree": 0, "disagree": 0, "too_close_to_tell": 3}, "on_each_pair's_order": {"agree": 0, "disagree": 0, "too_close_to_tell": 3}}, "r²SCAN against HSE06": {"on_each_member's_sign": {"agree": 0, "disagree": 0, "too_close_to_tell": 3}, "on_each_pair's_order": {"agree": 0, "disagree": 0, "too_close_to_tell": 3}, "mean_difference": 0.0, "mean_absolute_difference_as_percent_of_the_mean_size": null, "mean_absolute_difference_in_changes_between_members_as_percent_of_their_mean_size": null}, "PBEsol against HSE06": {"on_each_member's_sign": {"agree": 0, "disagree": 0, "too_close_to_tell": 3}, "on_each_pair's_order": {"agree": 0, "disagree": 0, "too_close_to_tell": 3}, "mean_difference": 0.00333, "mean_absolute_difference_as_percent_of_the_mean_size": null, "mean_absolute_difference_in_changes_between_members_as_percent_of_their_mean_size": null}}}, {"quantity": "the change that the defect makes in an atom's Si 2p binding energy, in eV, with the defect in charge 0", "methods_and_checks": ["XPS binding energies by ΔSCF in VASP 6.6.1, with plane waves to 420 eV and PAW potentials, in the screened hybrid HSE06, the meta-GGA r²SCAN and the GGA PBEsol, each self-consistent. A binding energy is the total energy with one core electron taken from one atom, less the ground state's, with the atoms held. The valence electrons relax about the hole. The hole is spherical and has no spin, and the other core electrons are frozen, so there are no multiplets, spin–orbit splittings, satellites or widths. The structures were relaxed beforehand in our DFT code's HSE06. The runs have the one k-point (¼, ¼, ¼). The electron leaves the cell, and the hole's periodic images are removed by this study's own solution of Komsa and Pasquarello's model, with the layers' calculated optical permittivities. That leaves a lone hole at its nearest interface, with the thick layer on each side going on for ever, and with any layer of under 8.5 Å between them as it is. No layer has free carriers. The defect has the lowest form that a search found near its site, from starts that were built by rule or proposed by learned potentials. It's named as it was built, and its bonds show what it became. Only a few of the added and near atoms have a hole. Most near ones were picked for a bond to an added atom or for the largest change of their potential in our DFT code, so they aren't typical. Each charge has the spin that a search for lower electronic states found in our DFT code, and keeps it with the hole. Of the charges that stayed at the defect, those given are up to three that HSE06 has lowest as the Fermi level crosses the gap of GaN, with the one at its top, and the neutral one of a bare O vacancy. None under −4 was tried, and those over +4 only for some impurities and added protons. The defect's own images are removed by that model too, with static permittivities, and its cell is lined up with the clean stack at the far atoms. Each binding energy is calculated as a difference from the same line in a gas, and put on an absolute scale by the measured Si 2p at 107.3 eV in SiH₄ (as given in Ozaki, arXiv:1607.05544, 2016). A shift uses no measured value. The valence edge of GaN is its bulk's, at the layer's middle in the clean stack, in each functional's own bands, and a crystal's includes spin–orbit coupling. Its distance from this cell's last filled level is our DFT code's, with r²SCAN's for PBEsol. A measurement from the Fermi level is higher by that level's height over the edge. Against measurements, this study's HSE06 values (r²SCAN's at metals) were off on average by 0.32 eV (28.4%) in 55 shifts of atoms at interfaces or defects (with the right sign in 50 of the 51 of 0.3 eV or more), 0.33 eV (12.1%) in 16 shifts between layers (with the right sign in 16 of the 16 of 0.3 eV or more) and 0.42 eV (42% of a typical shift of 1 eV) in 38 lines counted from another element's or from a metal's Fermi level. Our marks are 25% with nine right signs in ten for each of the first two groups, and 0.5 eV for the third. By those, the first misses. Without GeO₂'s values, whose miss led us to change Ge's PAW file, the first group was 0.29 eV (26.6%) off, and the first misses. 49 more measured values have no calculated one. A measured peak's assignment to a bonding is itself often inferred, and some were measured on another shell, as Ga's and Ge's 3d. Of the shifts in the first two groups, Si's 36 were 0.20 eV (10.8%) off. As a test of the frozen core, HSE06's shifts between gas molecules were set against all-electron ΔSCF in PySCF: Si 2p was, on average over 5 shifts, 0.26 eV (12%) too large. Each value is one atom's, in one small model, and atoms of one bonding differ by a few tenths of an eV in a glass. The core is frozen but for the hole."], "members": [{"member": "a vacancy of O (built at O264), 5.5 Å into the amorphous SiO₂ from interface 2: Si173, 1.4 Å from the defect's centre, with bonds to three O and one Si", "HSE06": -0.52, "r²SCAN": -0.57, "PBEsol": -0.47}, {"member": "a vacancy of O (built at O264), 5.5 Å into the amorphous SiO₂ from interface 2: Si179, 1.3 Å from the defect's centre, with bonds to three O and one Si", "HSE06": -0.5, "r²SCAN": -0.56, "PBEsol": -0.47}, {"member": "a vacancy of O (built at O209), 4.3 Å into the amorphous SiO₂ from interface 2: Si170, 1.3 Å from the defect's centre, with bonds to three O and one Si", "HSE06": -0.7, "r²SCAN": -0.76, "PBEsol": -0.66}, {"member": "a vacancy of O (built at O209), 4.3 Å into the amorphous SiO₂ from interface 2: Si174, 1.2 Å from the defect's centre, with bonds to three O and one Si", "HSE06": -0.72, "r²SCAN": -0.77, "PBEsol": -0.66}, {"member": "a vacancy of O (built at O230), 1.4 Å into the amorphous SiO₂ from interface 2: Si186, 1.5 Å from the defect's centre, with bonds to two O, one N and one Si", "HSE06": -0.63, "r²SCAN": -0.67, "PBEsol": -0.58}, {"member": "a vacancy of O (built at O230), 1.4 Å into the amorphous SiO₂ from interface 2: Si195, 1.4 Å from the defect's centre, with bonds to two O, one N and one Si", "HSE06": -0.59, "r²SCAN": -0.65, "PBEsol": -0.57}], "agreement": {"margin": 0.1, "all methods": {"on_each_member's_sign": {"agree": 6, "disagree": 0}, "on_each_pair's_order": {"agree": 5, "disagree": 0, "too_close_to_tell": 10}}, "r²SCAN against HSE06": {"on_each_member's_sign": {"agree": 6, "disagree": 0}, "on_each_pair's_order": {"agree": 7, "disagree": 0, "too_close_to_tell": 8}, "mean_difference": -0.0533, "mean_absolute_difference_as_percent_of_the_mean_size": 8.7, "mean_absolute_difference_in_changes_between_members_as_percent_of_their_mean_size": 8.3}, "PBEsol against HSE06": {"on_each_member's_sign": {"agree": 6, "disagree": 0}, "on_each_pair's_order": {"agree": 6, "disagree": 0, "too_close_to_tell": 9}, "mean_difference": 0.0417, "mean_absolute_difference_as_percent_of_the_mean_size": 6.8, "mean_absolute_difference_in_changes_between_members_as_percent_of_their_mean_size": 16.1}}}, {"quantity": "the change that the defect makes in an atom's Si 2p binding energy, in eV, with the defect in charge +2", "methods_and_checks": ["XPS binding energies by ΔSCF in VASP 6.6.1, with plane waves to 420 eV and PAW potentials, in the screened hybrid HSE06, the meta-GGA r²SCAN and the GGA PBEsol, each self-consistent. A binding energy is the total energy with one core electron taken from one atom, less the ground state's, with the atoms held. The valence electrons relax about the hole. The hole is spherical and has no spin, and the other core electrons are frozen, so there are no multiplets, spin–orbit splittings, satellites or widths. The structures were relaxed beforehand in our DFT code's HSE06. The runs have the one k-point (¼, ¼, ¼). The electron leaves the cell, and the hole's periodic images are removed by this study's own solution of Komsa and Pasquarello's model, with the layers' calculated optical permittivities. That leaves a lone hole at its nearest interface, with the thick layer on each side going on for ever, and with any layer of under 8.5 Å between them as it is. No layer has free carriers. The defect has the lowest form that a search found near its site, from starts that were built by rule or proposed by learned potentials. It's named as it was built, and its bonds show what it became. Only a few of the added and near atoms have a hole. Most near ones were picked for a bond to an added atom or for the largest change of their potential in our DFT code, so they aren't typical. Each charge has the spin that a search for lower electronic states found in our DFT code, and keeps it with the hole. Of the charges that stayed at the defect, those given are up to three that HSE06 has lowest as the Fermi level crosses the gap of GaN, with the one at its top, and the neutral one of a bare O vacancy. None under −4 was tried, and those over +4 only for some impurities and added protons. The defect's own images are removed by that model too, with static permittivities, and its cell is lined up with the clean stack at the far atoms. Each binding energy is calculated as a difference from the same line in a gas, and put on an absolute scale by the measured Si 2p at 107.3 eV in SiH₄ (as given in Ozaki, arXiv:1607.05544, 2016). A shift uses no measured value. The valence edge of GaN is its bulk's, at the layer's middle in the clean stack, in each functional's own bands, and a crystal's includes spin–orbit coupling. Its distance from this cell's last filled level is our DFT code's, with r²SCAN's for PBEsol. A measurement from the Fermi level is higher by that level's height over the edge. Against measurements, this study's HSE06 values (r²SCAN's at metals) were off on average by 0.32 eV (28.4%) in 55 shifts of atoms at interfaces or defects (with the right sign in 50 of the 51 of 0.3 eV or more), 0.33 eV (12.1%) in 16 shifts between layers (with the right sign in 16 of the 16 of 0.3 eV or more) and 0.42 eV (42% of a typical shift of 1 eV) in 38 lines counted from another element's or from a metal's Fermi level. Our marks are 25% with nine right signs in ten for each of the first two groups, and 0.5 eV for the third. By those, the first misses. Without GeO₂'s values, whose miss led us to change Ge's PAW file, the first group was 0.29 eV (26.6%) off, and the first misses. 49 more measured values have no calculated one. A measured peak's assignment to a bonding is itself often inferred, and some were measured on another shell, as Ga's and Ge's 3d. Of the shifts in the first two groups, Si's 36 were 0.20 eV (10.8%) off. As a test of the frozen core, HSE06's shifts between gas molecules were set against all-electron ΔSCF in PySCF: Si 2p was, on average over 5 shifts, 0.26 eV (12%) too large. Each value is one atom's, in one small model, and atoms of one bonding differ by a few tenths of an eV in a glass. The core is frozen but for the hole."], "members": [{"member": "a vacancy of O (built at O264), 5.5 Å into the amorphous SiO₂ from interface 2: Si173, 2.7 Å from the defect's centre, with bonds to four O", "HSE06": 2.56, "r²SCAN": 2.47, "PBEsol": 2.33}, {"member": "a vacancy of O (built at O209), 4.3 Å into the amorphous SiO₂ from interface 2: Si170, 2.7 Å from the defect's centre, with bonds to four O", "note": "Going by the potential at this atom in our DFT code's HSE06, a cell of twice the area would add -0.16 eV to its line.", "HSE06": 1.75, "r²SCAN": 1.7, "PBEsol": 1.62}, {"member": "a vacancy of O (built at O209), 4.3 Å into the amorphous SiO₂ from interface 2: Si174, 2.7 Å from the defect's centre, with bonds to four O", "note": "Going by the potential at this atom in our DFT code's HSE06, a cell of twice the area would add -0.22 eV to its line.", "HSE06": 2.48, "r²SCAN": 2.41, "PBEsol": 2.32}, {"member": "a vacancy of O (built at O230), 1.4 Å into the amorphous SiO₂ from interface 2: Si186, 2.7 Å from the defect's centre, with bonds to three O and one N", "HSE06": 1.28, "r²SCAN": 1.23, "PBEsol": 1.17}, {"member": "a vacancy of O (built at O230), 1.4 Å into the amorphous SiO₂ from interface 2: Si195, 2.2 Å from the defect's centre, with bonds to three O and one N", "note": "Going by the potential at this atom in our DFT code's HSE06, a cell of twice the area would add -0.26 eV to its line.", "HSE06": 2.08, "r²SCAN": 1.95, "PBEsol": 1.84}], "agreement": {"margin": 0.1, "all methods": {"on_each_member's_sign": {"agree": 5, "disagree": 0}, "on_each_pair's_order": {"agree": 9, "disagree": 0, "too_close_to_tell": 1}}, "r²SCAN against HSE06": {"on_each_member's_sign": {"agree": 5, "disagree": 0}, "on_each_pair's_order": {"agree": 9, "disagree": 0, "too_close_to_tell": 1}, "mean_difference": -0.078, "mean_absolute_difference_as_percent_of_the_mean_size": 3.8, "mean_absolute_difference_in_changes_between_members_as_percent_of_their_mean_size": 6.1}, "PBEsol against HSE06": {"on_each_member's_sign": {"agree": 5, "disagree": 0}, "on_each_pair's_order": {"agree": 9, "disagree": 0, "too_close_to_tell": 1}, "mean_difference": -0.174, "mean_absolute_difference_as_percent_of_the_mean_size": 8.6, "mean_absolute_difference_in_changes_between_members_as_percent_of_their_mean_size": 10.9}}}]}